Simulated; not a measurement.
{"material": "amorphous SiO₂/largely crystalline HfO₂ with an oxide layer of 75% Sn and 25% Ga", "family": "dipole layers between amorphous silica and largely crystalline hafnia", "design": {"dopant": "Sn", "codopant": "Ga", "share": 25}, "added_cations_1e14_per_cm2": {"Ga": 1.81, "Sn": 5.44}, "method": "Learned potentials made this structure. NEP89 quenched the two films, and PET-MAD relaxed them, and then, with every mass set to 25 u, melted the middle of the stack at 5000 K, held it at 3200 K for 4.5 ps, cooled it to 1400 K in 9 ps and then to 100 K, and relaxed it. r²SCAN at 500 eV (PAW, Γ point, dipole correction) then relaxed it for up to 12 steps, towards 0.12 eV/Å. Atoms tagged 0 stayed where the potentials put them, and those tagged 2 moved as one body. The undoped stacks' and crystalline oxides' values were calculated beforehand in the DFT code, with the same PAW files. A threshold shift is the vacuum step of a blank, which is the same stack with a layer of HfO₂, less this stack's.", "check_against_measurements": "This method missed its check: for six elements, differences between mean shifts were 0.32 V off, where 0.25 was allowed and predicting no change gives 0.44. That supports a large change's direction, and not its size. The other quantities are unchecked. No measured shift was compared for Ga. No measured shift was compared for Sn.", "limits": "There is no silicon channel, gate metal or fixed charge, and the layer was put at the interface by hand. The potentials have no explicit long-range electrostatics. PET-MAD's energies favour large dipoles more than r²SCAN's do, so it probably exaggerates differences between layers. The slab's free faces can set its gap. The melt's height is fixed by an assumed volume for each oxide, which the added thickness mostly repeats.", "note": "This is one small glass. Its step scatters from glass to glass by 0.6 to 1.2 V, depending on the layer, so only the mean of many is a prediction. A state's shares are as the DFT code divides it among the atoms, and another division would give other shares.", "zero_of_the_shifts": "The blank only adds HfO₂ to HfO₂, which should shift nothing, yet its vacuum step lies 0.26 ± 0.05 V from that of the stack with no layer, for an unknown cause. So the zero of these shifts is unsure by about that much, and those from the blank were mostly more negative than the measured ones.", "threshold_shift_of_all_cells_V": {"mean": 0.114, "standard_error": 0.069, "cells": 120, "mean_from_the_stack_with_no_layer": 0.375}, "r2SCAN": {"vacuum_step_hafnia_less_silica_eV": -0.756, "slab_gap_eV": 2.095, "highest_filled_state_shares": {"O": 0.94, "Si": 0.0, "Hf": 0.06, "Sn": 0.0, "Ga": 0.0}, "lowest_empty_state_shares": {"O": 0.57, "Si": 0.02, "Hf": 0.04, "Sn": 0.37, "Ga": 0.01}, "threshold_shift_V": 0.302, "largest_force_left_eV_per_angstrom": 0.097, "dopants": {"Ga": {"effective_coordination_number": 4.55, "oxygen_bond_angstrom": 1.889, "share_of_its_oxygens_on_Si": 0.5, "share_of_its_oxygens_on_Hf": 0.38}, "Sn": {"effective_coordination_number": 4.78, "oxygen_bond_angstrom": 2.008, "share_of_its_oxygens_on_Si": 0.46, "share_of_its_oxygens_on_Hf": 0.42}}, "Si_O_Si_bridges": 40, "oxygens_on_one_Si": 16, "O_O_bonds": 0}, "structure_from_the_learned_potentials": {"cell_angstrom": [10.5, 10.5, 29.0], "elements": "O O Si Si Si O O O Si O O Si O O Si O Si O Si Si O O O O O Si O Si O O O O Si O Si Si O O Si O O O O Si O O O O O O Si O O Si O O O O O O Si O Si O Si Si O O O Si Si O O O O O O O Hf O O Hf O Hf O Hf Hf O Hf O Hf Hf O O Hf O O O Hf O O O O O O Hf O O Hf O O Hf O O Hf O Hf O Hf O Hf Hf Hf O Hf O Hf O O O Hf O O O O O O O O O Hf O O Hf Sn Sn Sn O O O O Ga O O Sn O O O Sn O Ga O O O Sn O O", "tags": "11100011100110011011101000011110000000100010011110101111001111101011100022111121112122111221121122212221122111211111211112212211121212112211111211111111111111111111111", "positions_angstrom": [[6.139, 0.664, 10.744], [1.332, 1.373, 10.428], [1.264, 6.991, 10.754], [5.177, 0.056, 6.809], [10.236, 8.836, 7.195], [8.065, 0.122, 8.508], [3.812, 4.056, 14.195], [5.053, 8.846, 10.816], [8.433, 3.568, 11.211], [1.141, 4.42, 7.588], [4.697, 5.555, 5.628], [3.588, 3.784, 10.441], [9.7, 2.862, 10.471], [2.021, 5.082, 5.224], [1.091, 3.98, 6.022], [2.571, 7.934, 10.83], [3.804, 8.347, 11.783], [6.965, 6.523, 6.772], [8.931, 9.834, 9.609], [6.085, 4.903, 9.567], [1.064, 6.485, 9.225], [5.476, 10.496, 8.372], [8.483, 6.685, 9.229], [4.266, 1.364, 6.41], [8.49, 2.088, 6.779], [3.159, 6.142, 5.754], [2.283, 10.496, 5.438], [5.099, 10.246, 9.941], [6.141, 5.506, 14.394], [3.558, 2.514, 9.469], [6.14, 6.51, 9.895], [9.384, 10.019, 6.399], [2.674, 8.983, 5.952], [4.204, 9.258, 6.529], [2.622, 1.268, 6.422], [8.585, 3.684, 6.435], [8.774, 4.814, 7.616], [2.877, 6.382, 7.341], [2.605, 1.223, 9.495], [6.706, 0.15, 6.203], [2.934, 7.616, 5.07], [1.292, 8.655, 6.784], [6.039, 3.199, 15.315], [8.154, 0.487, 6.93], [1.854, 2.555, 5.844], [7.78, 8.866, 10.235], [2.961, 4.963, 9.589], [7.464, 4.149, 10.041], [5.083, 4.286, 10.646], [9.471, 7.399, 7.002], [5.078, 4.511, 15.078], [7.084, 4.106, 5.845], [7.679, 6.99, 11.989], [10.411, 1.549, 11.112], [8.956, 4.698, 12.241], [1.411, 5.778, 11.862], [10.009, 3.853, 5.589], [5.543, 4.683, 7.992], [0.089, 1.695, 12.729], [10.366, 7.662, 11.386], [7.504, 7.288, 10.368], [4.452, 5.067, 16.45], [3.643, 2.898, 13.081], [2.164, 1.002, 7.982], [7.574, 3.081, 15.746], [2.068, 5.464, 8.405], [7.394, 9.65, 17.361], [3.509, 0.049, 10.083], [7.866, 2.407, 12.23], [8.352, 6.4, 7.634], [6.032, 5.204, 6.518], [10.206, 9.215, 8.775], [9.37, 3.299, 22.285], [1.864, 10.16, 21.666], [10.326, 1.801, 20.364], [10.405, 6.12, 14.691], [2.846, 1.576, 13.607], [4.522, 9.373, 16.34], [3.306, 8.56, 22.115], [7.251, 8.707, 19.923], [7.904, 2.967, 18.845], [7.673, 1.163, 18.26], [9.948, 8.644, 23.93], [5.913, 3.591, 21.102], [1.895, 1.565, 23.591], [3.076, 1.523, 21.928], [8.667, 8.545, 18.405], [7.422, 4.913, 20.249], [6.546, 10.096, 15.592], [4.124, 3.342, 22.081], [8.681, 1.381, 22.081], [0.606, 0.011, 19.974], [10.364, 8.398, 19.601], [6.805, 4.716, 22.826], [5.965, 10.302, 20.975], [5.711, 1.327, 17.662], [9.761, 6.994, 22.044], [7.207, 7.706, 23.856], [5.932, 6.58, 22.905], [5.008, 5.652, 21.08], [9.875, 10.135, 21.79], [1.499, 3.516, 21.792], [1.976, 8.611, 23.745], [6.938, 2.277, 22.083], [8.841, 3.228, 14.677], [0.621, 6.886, 23.505], [1.718, 6.775, 21.806], [2.316, 1.544, 19.98], [6.356, 6.845, 19.86], [2.409, 5.121, 19.948], [1.887, 4.991, 23.814], [4.171, 1.841, 18.716], [4.766, 6.992, 18.578], [1.834, 9.903, 18.288], [3.784, 5.071, 18.284], [10.396, 3.455, 17.909], [8.714, 5.203, 22.046], [10.371, 0.914, 15.173], [1.082, 3.324, 19.606], [7.872, 6.677, 18.429], [1.178, 6.851, 19.791], [3.018, 5.136, 22.106], [0.506, 3.348, 23.486], [10.3, 5.888, 17.312], [8.377, 8.503, 22.451], [9.89, 1.383, 23.773], [3.626, 8.734, 18.202], [10.219, 5.102, 20.085], [9.745, 0.176, 18.252], [7.374, 10.296, 22.449], [10.177, 4.287, 16.009], [9.911, 5.174, 23.826], [5.222, 0.373, 14.254], [5.391, 8.351, 21.668], [7.476, 6.883, 21.572], [4.576, 10.023, 19.289], [3.936, 6.727, 23.166], [4.302, 10.484, 22.353], [2.322, 0.826, 15.997], [7.656, 0.657, 20.148], [8.724, 4.72, 18.644], [1.791, 8.819, 15.513], [4.989, 1.674, 20.514], [0.682, 10.233, 23.379], [6.344, 1.113, 12.612], [3.404, 10.095, 14.749], [0.803, 7.226, 16.224], [2.156, 6.966, 17.82], [5.09, 2.55, 12.556], [5.037, 3.765, 19.087], [7.733, 0.35, 13.85], [1.398, 1.892, 14.663], [4.468, 7.082, 12.573], [2.773, 8.126, 20.131], [0.615, 10.29, 16.677], [2.68, 3.292, 18.168], [8.094, 4.336, 16.655], [7.781, 1.532, 16.183], [10.154, 6.132, 12.675], [3.284, 9.369, 12.925], [9.12, 1.558, 13.811], [1.21, 3.594, 15.134], [9.934, 8.593, 16.677], [2.822, 3.484, 11.816], [6.241, 7.106, 13.345], [9.488, 0.246, 10.813], [6.794, 8.405, 14.667]]}, "structure_after_r2SCAN": {"cell_angstrom": [10.5, 10.5, 29.0], "elements": "O O Si Si Si O O O Si O O Si O O Si O Si O Si Si O O O O O Si O Si O O O O Si O Si Si O O Si O O O O Si O O O O O O Si O O Si O O O O O O Si O Si O Si Si O O O Si Si O O O O O O O Hf O O Hf O Hf O Hf Hf O Hf O Hf Hf O O Hf O O O Hf O O O O O O Hf O O Hf O O Hf O O Hf O Hf O Hf O Hf Hf Hf O Hf O Hf O O O Hf O O O O O O O O O Hf O O Hf Sn Sn Sn O O O O Ga O O Sn O O O Sn O Ga O O O Sn O O", "tags": "11100011100110011011101000011110000000100010011110101111001111101011100022111121112122111221121122212221122111211111211112212211121212112211111211111111111111111111111", "positions_angstrom": [[5.946, 0.694, 10.738], [1.327, 1.343, 10.446], [1.225, 6.915, 10.75], [5.177, 0.056, 6.809], [10.236, 8.836, 7.195], [8.065, 0.122, 8.508], [3.661, 4.047, 14.243], [5.041, 8.794, 10.794], [8.377, 3.488, 11.155], [1.141, 4.42, 7.588], [4.697, 5.555, 5.628], [3.595, 3.739, 10.44], [9.68, 2.821, 10.438], [2.021, 5.082, 5.224], [1.091, 3.98, 6.022], [2.606, 7.74, 10.805], [3.793, 8.264, 11.749], [6.965, 6.523, 6.772], [8.92, 9.81, 9.601], [6.079, 4.869, 9.563], [1.042, 6.454, 9.207], [5.476, 10.496, 8.372], [8.485, 6.673, 9.234], [4.266, 1.364, 6.41], [8.49, 2.088, 6.779], [3.159, 6.142, 5.754], [2.283, 10.496, 5.438], [5.022, 10.188, 9.91], [6.098, 5.394, 14.288], [3.607, 2.394, 9.571], [6.156, 6.467, 9.941], [9.384, 10.019, 6.399], [2.674, 8.983, 5.952], [4.204, 9.258, 6.529], [2.622, 1.268, 6.422], [8.585, 3.684, 6.435], [8.774, 4.814, 7.616], [2.877, 6.382, 7.341], [2.588, 1.157, 9.505], [6.706, 0.15, 6.203], [2.934, 7.616, 5.07], [1.292, 8.655, 6.784], [5.896, 3.163, 15.361], [8.154, 0.487, 6.93], [1.854, 2.555, 5.844], [7.756, 8.853, 10.224], [2.97, 4.872, 9.53], [7.444, 4.068, 9.959], [5.082, 4.26, 10.644], [9.471, 7.399, 7.002], [4.989, 4.494, 15.041], [7.084, 4.106, 5.845], [7.722, 7.002, 12.019], [10.386, 1.517, 11.083], [8.841, 4.634, 12.187], [1.238, 5.665, 11.815], [10.009, 3.853, 5.589], [5.543, 4.683, 7.992], [0.002, 1.664, 12.707], [10.363, 7.671, 11.359], [7.51, 7.27, 10.378], [4.407, 5.145, 16.384], [3.564, 2.914, 13.094], [2.164, 1.002, 7.982], [7.461, 3.038, 15.67], [2.068, 5.464, 8.405], [7.385, 9.561, 17.246], [3.412, -0.118, 9.988], [7.8, 2.299, 12.131], [8.352, 6.4, 7.634], [6.032, 5.204, 6.518], [10.206, 9.215, 8.775], [9.301, 3.193, 22.15], [1.795, 10.054, 21.532], [10.281, 1.691, 20.214], [10.284, 6.051, 14.596], [2.781, 1.539, 13.463], [4.378, 9.322, 16.253], [3.238, 8.454, 21.98], [7.19, 8.607, 19.791], [7.805, 2.882, 18.698], [7.714, 1.056, 18.152], [9.88, 8.538, 23.795], [5.852, 3.482, 20.972], [1.826, 1.459, 23.456], [3.007, 1.418, 21.794], [8.601, 8.404, 18.273], [7.356, 4.816, 20.12], [6.367, 10.125, 15.619], [4.055, 3.236, 21.946], [8.612, 1.275, 21.946], [0.565, -0.098, 19.835], [10.294, 8.305, 19.475], [6.736, 4.61, 22.691], [5.898, 10.199, 20.85], [5.665, 1.104, 17.497], [9.692, 6.888, 21.909], [7.138, 7.601, 23.722], [5.863, 6.474, 22.77], [4.933, 5.542, 20.938], [9.806, 10.029, 21.655], [1.431, 3.41, 21.657], [1.907, 8.506, 23.61], [6.874, 2.171, 21.944], [8.697, 3.146, 14.566], [0.552, 6.78, 23.37], [1.649, 6.67, 21.672], [2.271, 1.439, 19.83], [6.294, 6.746, 19.738], [2.334, 5.022, 19.812], [1.818, 4.885, 23.68], [4.148, 1.703, 18.575], [4.688, 6.911, 18.502], [1.762, 9.824, 18.126], [3.742, 4.956, 18.211], [10.333, 3.355, 17.774], [8.646, 5.098, 21.911], [10.208, 0.746, 15.023], [1.032, 3.211, 19.458], [7.802, 6.567, 18.296], [1.084, 6.738, 19.663], [2.949, 5.03, 21.971], [0.438, 3.242, 23.351], [10.265, 5.786, 17.216], [8.308, 8.397, 22.316], [9.822, 1.277, 23.638], [3.537, 8.617, 18.109], [10.154, 4.992, 19.966], [9.699, 0.112, 18.113], [7.305, 10.191, 22.314], [10.082, 4.202, 15.861], [9.842, 5.068, 23.691], [5.071, 0.3, 14.169], [5.322, 8.246, 21.533], [7.403, 6.782, 21.442], [4.482, 9.923, 19.183], [3.868, 6.621, 23.032], [4.234, 10.378, 22.218], [2.154, 0.739, 15.782], [7.592, 0.558, 20.02], [8.66, 4.621, 18.524], [1.7, 8.696, 15.361], [4.933, 1.569, 20.38], [0.614, 10.127, 23.244], [6.189, 1.117, 12.594], [3.275, 10.0, 14.641], [0.746, 7.122, 16.113], [2.081, 6.892, 17.714], [5.079, 2.666, 12.681], [5.014, 3.638, 18.932], [7.553, 0.281, 13.787], [1.203, 1.746, 14.368], [4.486, 7.064, 12.605], [2.666, 8.045, 20.003], [0.523, 10.188, 16.522], [2.653, 3.188, 18.029], [8.023, 4.294, 16.545], [7.685, 1.485, 16.082], [9.984, 6.124, 12.59], [3.156, 9.297, 12.817], [8.958, 1.456, 13.744], [1.028, 3.425, 14.947], [9.879, 8.48, 16.575], [2.803, 3.533, 11.81], [6.248, 7.08, 13.39], [9.474, 0.208, 10.812], [6.684, 8.376, 14.732]]}, "run_times": ["melt and quench of 2 cells with the learned potential PET-MAD, 64 runs (167 atoms): 2,105 to 6,058 s each on 4 vCPUs (AMD EPYC, Intel Xeon).", "r²SCAN relaxation, 128 runs (167 atoms): 113 to 1,350 s each on 16 vCPUs (AMD EPYC, Intel Xeon).", "HSE06 single point, 4 runs (167 atoms): 551 to 1,048 s each on 16 vCPUs (Intel Xeon)."]}